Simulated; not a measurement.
{"subject": "A step of wet etching: the Si–H bond of Si(SiH₃)(OH)₂–H, attacked in water by HF with H₃O⁺, with 3 further water molecules", "context": "The cluster is a free molecule that stands for one site of silicon, with no lattice to hold it. The etchant is met in acidified HF. Clusters and etchants are crossed systematically, so this needn't be a workable etch, and one step's rate isn't a film's etch rate.", "cluster_smiles": "O[Si:1](O)([SiH3])[H:2]", "etchant_smiles": "[FH:3].[OH3+]", "numbered_atoms": "1 is the centre, 2 leaves it, and 3 or an atom like it attacks. Protons on N, O, S and halogens are free to move, so the names are of the starting forms.", "total_charge": 1, "method": {"search": "A learned potential (OrbMol-v2), with a correction for the solvent that we fitted to DFT, searched at random for the complexes, intermediates and saddles, with protons passing directly or by way of the other molecules. It kept only paths on which the named etchant breaks the named bond, though a water may bind the centre too, and which leave the cluster's other bonds whole. So an attack by another of the molecules, on another bond or on a capping group may be faster. Most of that search ran on a quicker network that we taught to copy the potential, which then refined the lowest. All structures are closed shells, so no path by way of radicals, or of the solid's own electrons and holes, was searched.", "structures_and_vibrations": "B3LYP-D4 in PySCF, in a C-PCM continuum of water with SMD's radii (but at least 2 Å for metals), then converged the lowest candidates, followed each saddle downhill to both its ends by relaxations in short steps, and gave the vibrations, by differences of its forces. Its basis is def2-SVP on H to F, and def2-TZVP on heavier atoms without the main groups' f functions, with diffuse functions on N, chalcogens and halogens. Every structure, vibration and energy here is from DFT or beyond. ", "energies": "Final energies are single points by PySCF, in the def2-TZVPD basis with density fitting, in SMD's continuum of water at 25 °C, with SMD18's radii for Br and I and at least 2 Å for each metal. Elements past Kr have def2's scalar-relativistic core potentials, and there is no other relativity, no spin–orbit coupling and no counterpoise correction. The second continuum is C-PCM, with 1.2 times the van der Waals radii (1.32 Å for H, and at least 2.4 Å for metals) and no surface tensions. The values in a vacuum are on the same structures. There most ions with two or more negative charges don't bind their last electrons, which only the basis holds in. CCSD(T) is a composite estimate of its basis limit in a vacuum, with ωB97M-V's solvation energy added: Hartree–Fock in quadruple zeta, MP2's correlation extrapolated from triple and quadruple zeta (both by PySCF), and Psi4's DLPNO-CCSD(T) less its local MP2 in triple zeta, with its normal cut-offs, but for a tight one on pairs and looser ones on triples. The bases are jun-cc-pV(n+d)Z for H, B to F and Al to Cl, cc-pwCVnZ for the d block, and aug-cc-pwCVnZ less its highest diffuse shell for the heavier p block, with core potentials from Cu on. The d block's outer cores and the heavier p block's d shells are correlated, and other cores are frozen. On 14 small reactions of ours, the local approximation was 0.014 eV (0.6% of their mean size) from canonical CCSD(T) on average, and at most 0.04 eV (3%), and bound every complex a little too weakly.", "charges_and_bond_orders": "Charges, Wiberg's bond orders (both in intrinsic atomic orbitals) and frontier levels are ωB97M-V's in SMD. Atoms are numbered by their lines in that point's own structure, and angles are in degrees.", "free_energies": "A free energy adds to each method's energy the zero-point and thermal terms of a rigid rotor and harmonic oscillator, with Grimme's free-rotor entropy for soft modes, at 1 mol/L. Each state is the lowest arrangement that was found for it, with no symmetry number or entropy of conformers, so values are for one bond. Changes of conformer and of hydrogen bonds, the moves of protons away from an intermediate's centre or within the reactants' and products' complexes, and a metal's uptake of water are all taken to be fast.", "barriers_and_rates": "The barrier is the largest rise in free energy along the path, from the separate reactants, their complex, or any intermediate that is reached before that rise's top. B3LYP-D4, with estimated thermal terms, judges which minima off the path are so reached. But where such a minimum seemed deep enough to raise the barrier, and its way in lay within about 30 kJ/mol of that top, ωB97M-V at 25 °C settles it for all methods. Every method's barrier is along the path that is lowest by ωB97M-V, which needn't be its own lowest. Rates are Eyring's, with no tunnelling or recrossing. The continuum is that of pure water at 25 °C at every temperature, which is a rough stand-in for a hot or concentrated bath, and its own entropy is counted in the energy. Bringing molecules together costs a gas's entropy here, so a barrier from the separate reactants probably grows too fast with temperature, by roughly 15 kJ/mol in 100 K, and these rates give no reliable activation energy."}, "known_errors": "These calculations missed their check against measurements, in every method. On 31 measured rates of molecules in water, ωB97M-V's barriers are 13 kJ/mol (17%) off on average, which is over a hundredfold in rate. It orders 49 of 53 clearly different pairs of molecules' rates rightly, but its differences are about as far off as the measured ones are large. Against 19 etch rates of Si, Ge and their compounds, each taken as one site's barrier, it's 27 kJ/mol (30%) off, and orders only 16 of 21 clear pairs rightly, so it doesn't predict selectivities. Its 22 activation energies are 30 kJ/mol (51%) too low on average. No molecule tested an oxidation, fluoride's attack on Si, or any bond of Si or Ge but Si–O, and nothing tested HfO₂, ZrO₂, a low-k film or any III–V compound but AlN. For Si–Si and Si–H bonds, ωB97M-V's barriers are 4 kJ/mol (5%) off on average against five etch rates of silicon, in baths with no oxidant. In our own tests, three new searches in place of the one, with an earlier and less thorough way of following them up, moved 102 barriers by 4 kJ/mol (6%) on average, 13 of them by over 10, and by at most 26. Converging and vibrating the structures again in a triple-zeta basis on every atom moved 21 smaller cases' barriers by 1.2 kJ/mol (1.4%) on average, and by at most 4. The forces leave out the grid's response. Adding it, on a finer grid, moved 34 structures' free energies by 0.3 kJ/mol on average (0.4% of a typical barrier), and by at most 3.", "separate_reactants": {"about": "The zero of every level is the cluster alone at 1 mol/L, and the etchant together with its waters at 1 mol/L, each in the continuum. That leaves out the coming together of HF and H₃O⁺ from a dilute bath, whose free energy is +21 kJ/mol by ωB97M-V at 1 mol/L, from three waters round each.", "cluster": {"centre": "Si2", "centre's_charge": 1.24, "centre's_neighbours": [{"atoms": "Si2–H6", "group": "H, which leaves", "length_ang": 1.486, "bond_order": 0.87, "charge": -0.21}, {"atoms": "Si2–O1", "group": "OH", "length_ang": 1.658, "bond_order": 0.75, "charge": -0.92, "hydrogen_bonds_accepted": 0, "angle_from_the_leaving_atom": 109}, {"atoms": "Si2–O3", "group": "OH", "length_ang": 1.658, "bond_order": 0.75, "charge": -0.92, "hydrogen_bonds_accepted": 0, "angle_from_the_leaving_atom": 109}, {"atoms": "Si2–Si4", "group": "SiH₃", "length_ang": 2.342, "bond_order": 0.96, "charge": 0.35, "angle_from_the_leaving_atom": 115}], "highest_filled_eV": -10.141, "lowest_empty_eV": 0.832}, "etchant_with_its_waters": {"molecules": "HF + H₃O⁺ + 3 H₂O", "highest_filled_eV": -12.274, "imaginary_modes_counted_as_real_per_cm": ["30i"]}}, "mechanism": "associative: the centre takes a new group, and the bond breaks afterwards", "lowest_path_found": [{"point": "the reactants' complex", "molecules": "Si₂H₆O₂ + HF + H₃O⁺ + 3 H₂O", "free_energy_at_25_C_kJ_per_mol": {"ωB97M-V": 23.0, "PBE0-D3(BJ)": 16.3, "r²SCAN-D4": 18.0, "LC-ωPBE-D3(BJ)": 22.8, "CCSD(T)": 22.9, "ωB97M-V in C-PCM": 20.3}, "energy_without_thermal_terms_by_ωB97M-V_kJ_per_mol": -36.1, "centre": "Si2", "centre's_charge": 1.24, "centre's_neighbours": [{"atoms": "Si2–H5", "group": "H, which leaves", "length_ang": 1.481, "bond_order": 0.88, "charge": -0.18}, {"atoms": "Si2–O1", "group": "OH", "length_ang": 1.68, "bond_order": 0.67, "charge": -0.86, "hydrogen_bonds_accepted": 1, "angle_from_the_leaving_atom": 109}, {"atoms": "Si2–O3", "group": "OH", "length_ang": 1.646, "bond_order": 0.79, "charge": -0.88, "hydrogen_bonds_accepted": 1, "angle_from_the_leaving_atom": 107}, {"atoms": "Si2–Si4", "group": "SiH₃", "length_ang": 2.352, "bond_order": 0.94, "charge": 0.33, "angle_from_the_leaving_atom": 114}]}, {"point": "saddle 1", "what": "Between the two ends of its descents, Si2–F6 forms, H16 moves from F6 to O10, H18 moves from O7 to O3 and H24 moves from O10 to O9.", "unstable_mode_per_cm": "163i", "that_mode_mostly_changes": ["Si2–F6", "F6–H16", "O10–H16"], "free_energy_at_25_C_kJ_per_mol": {"ωB97M-V": 50.7, "PBE0-D3(BJ)": 51.7, "r²SCAN-D4": 46.7, "LC-ωPBE-D3(BJ)": 53.9, "CCSD(T)": 59.3, "ωB97M-V in C-PCM": 54.4}, "energy_without_thermal_terms_by_ωB97M-V_kJ_per_mol": -14.0, "centre": "Si2", "centre's_charge": 1.2, "centre's_neighbours": [{"atoms": "Si2–H5", "group": "H, which leaves", "length_ang": 1.473, "bond_order": 0.87, "charge": -0.19}, {"atoms": "Si2–O1", "group": "OH", "length_ang": 1.683, "bond_order": 0.69, "charge": -0.88, "hydrogen_bonds_accepted": 1, "angle_from_the_leaving_atom": 115}, {"atoms": "Si2–O3", "group": "OH", "length_ang": 1.73, "bond_order": 0.62, "charge": -0.84, "hydrogen_bonds_accepted": 1, "angle_from_the_leaving_atom": 96}, {"atoms": "Si2–Si4", "group": "SiH₃", "length_ang": 2.34, "bond_order": 0.94, "charge": 0.36, "angle_from_the_leaving_atom": 121}, {"atoms": "Si2–F6", "group": "F", "length_ang": 2.238, "bond_order": 0.19, "charge": -0.61, "hydrogen_bonds_accepted": 1, "angle_from_the_leaving_atom": 80}], "other_changing_bonds": [{"atoms": "O3–H18", "length_ang": 1.461, "bond_order": 0.23}, {"atoms": "F6–H16", "length_ang": 1.234, "bond_order": 0.33}, {"atoms": "O7–H18", "length_ang": 1.056, "bond_order": 0.6}, {"atoms": "O9–H24", "length_ang": 1.542, "bond_order": 0.18}, {"atoms": "O10–H16", "length_ang": 1.127, "bond_order": 0.5}, {"atoms": "O10–H24", "length_ang": 1.029, "bond_order": 0.65}]}, {"point": "intermediate 1", "what": "an adduct", "molecules": "Si₂H₇O₂F + H₃O⁺ + 3 H₂O", "free_energy_at_25_C_kJ_per_mol": {"ωB97M-V": 6.1, "PBE0-D3(BJ)": 12.1, "r²SCAN-D4": 11.8, "LC-ωPBE-D3(BJ)": 12.6, "CCSD(T)": 7.9, "ωB97M-V in C-PCM": 5.9}, "energy_without_thermal_terms_by_ωB97M-V_kJ_per_mol": -65.7, "centre": "Si2", "centre's_charge": 1.27, "centre's_neighbours": [{"atoms": "Si2–H5", "group": "H, which leaves", "length_ang": 1.476, "bond_order": 0.87, "charge": -0.2}, {"atoms": "Si2–O1", "group": "OH₂", "length_ang": 2.041, "bond_order": 0.33, "charge": -0.72, "hydrogen_bonds_accepted": 0, "angle_from_the_leaving_atom": 82}, {"atoms": "Si2–O3", "group": "OH", "length_ang": 1.696, "bond_order": 0.66, "charge": -0.85, "hydrogen_bonds_accepted": 1, "angle_from_the_leaving_atom": 116}, {"atoms": "Si2–Si4", "group": "SiH₃", "length_ang": 2.349, "bond_order": 0.93, "charge": 0.32, "angle_from_the_leaving_atom": 123}, {"atoms": "Si2–F6", "group": "F", "length_ang": 1.701, "bond_order": 0.5, "charge": -0.65, "hydrogen_bonds_accepted": 0, "angle_from_the_leaving_atom": 95}]}, {"point": "saddle 2", "what": "Between the two ends of its descents, Si2–H5 breaks, H17 moves from O3 to O7 and H19 moves from O9 to H5.", "unstable_mode_per_cm": "894i", "that_mode_mostly_changes": ["O9–H19", "H5–H19"], "free_energy_at_25_C_kJ_per_mol": {"ωB97M-V": 67.5, "PBE0-D3(BJ)": 62.2, "r²SCAN-D4": 49.5, "LC-ωPBE-D3(BJ)": 73.0, "CCSD(T)": 72.9, "ωB97M-V in C-PCM": 74.8}, "energy_without_thermal_terms_by_ωB97M-V_kJ_per_mol": 9.8, "centre": "Si2", "centre's_charge": 1.46, "centre's_neighbours": [{"atoms": "Si2–H5", "group": "H, which leaves", "length_ang": 1.734, "bond_order": 0.36, "charge": -0.29}, {"atoms": "Si2–O1", "group": "OH", "length_ang": 1.653, "bond_order": 0.75, "charge": -0.92, "hydrogen_bonds_accepted": 0, "angle_from_the_leaving_atom": 92}, {"atoms": "Si2–O3", "group": "OH", "length_ang": 1.705, "bond_order": 0.63, "charge": -0.82, "hydrogen_bonds_accepted": 1, "angle_from_the_leaving_atom": 83}, {"atoms": "Si2–Si4", "group": "SiH₃", "length_ang": 2.339, "bond_order": 0.89, "charge": 0.31, "angle_from_the_leaving_atom": 80}, {"atoms": "Si2–F6", "group": "F", "length_ang": 1.689, "bond_order": 0.51, "charge": -0.64, "hydrogen_bonds_accepted": 0, "angle_from_the_leaving_atom": 174}], "other_changing_bonds": [{"atoms": "O3–H17", "length_ang": 1.413, "bond_order": 0.24}, {"atoms": "H5–H19", "length_ang": 1.01, "bond_order": 0.38}, {"atoms": "O7–H17", "length_ang": 1.065, "bond_order": 0.58}, {"atoms": "O9–H19", "length_ang": 1.217, "bond_order": 0.43}]}, {"point": "the products' complex", "molecules": "Si₂H₅O₂F + H₃O⁺ + H₂ + 3 H₂O", "free_energy_at_25_C_kJ_per_mol": {"ωB97M-V": -89.5, "PBE0-D3(BJ)": -79.9, "r²SCAN-D4": -91.5, "LC-ωPBE-D3(BJ)": -79.7, "CCSD(T)": -93.1, "ωB97M-V in C-PCM": -93.1}, "energy_without_thermal_terms_by_ωB97M-V_kJ_per_mol": -132.6, "centre": "Si2", "centre's_charge": 1.6, "centre's_neighbours": [{"atoms": "Si2–H5", "group": "H₂, which leaves", "length_ang": 3.777, "bond_order": 0, "charge": -0.01}, {"atoms": "Si2–O1", "group": "OH", "length_ang": 1.63, "bond_order": 0.77, "charge": -0.9, "hydrogen_bonds_accepted": 1}, {"atoms": "Si2–O3", "group": "OH", "length_ang": 1.647, "bond_order": 0.73, "charge": -0.88, "hydrogen_bonds_accepted": 1}, {"atoms": "Si2–Si4", "group": "SiH₃", "length_ang": 2.34, "bond_order": 0.91, "charge": 0.32}, {"atoms": "Si2–F6", "group": "F", "length_ang": 1.62, "bond_order": 0.62, "charge": -0.59, "hydrogen_bonds_accepted": 0}], "imaginary_modes_counted_as_real_per_cm": ["75i"]}], "barrier": {"at_25_C_kJ_per_mol": {"ωB97M-V": 67.5, "PBE0-D3(BJ)": 62.2, "r²SCAN-D4": 49.5, "LC-ωPBE-D3(BJ)": 73.0, "CCSD(T)": 72.9, "ωB97M-V in C-PCM": 74.8}, "range_over_the_methods_kJ_per_mol": 25.3, "that_range_as_percent_of_ωB97M-V's_barrier": 38, "by_ωB97M-V_it_runs": "from the separate reactants to saddle 2", "its_parts_by_ωB97M-V_kJ_per_mol": {"energy_in_a_vacuum": 42.5, "the_continuum": -32.7, "zero_point_energy": 5.3, "thermal_enthalpy": -0.1, "minus_T_times_entropy": 52.5}, "the_same_rise_by_the_structures'_B3LYP-D4_kJ_per_mol": 76.1}, "rates": [{"celsius": 25, "barrier_by_ωB97M-V_kJ_per_mol": 67.5, "log10_of_the_rate_per_second_with_1_mol_per_L_of_etchant_with_its_parts_together": {"ωB97M-V": 1.0, "PBE0-D3(BJ)": 1.9, "r²SCAN-D4": 4.1, "LC-ωPBE-D3(BJ)": 0.0, "CCSD(T)": 0.0, "ωB97M-V in C-PCM": -0.3}}, {"celsius": 80, "barrier_by_ωB97M-V_kJ_per_mol": 77.4, "log10_of_the_rate_per_second_with_1_mol_per_L_of_etchant_with_its_parts_together": {"ωB97M-V": 1.4, "PBE0-D3(BJ)": 2.2, "r²SCAN-D4": 4.1, "LC-ωPBE-D3(BJ)": 0.6, "CCSD(T)": 0.6, "ωB97M-V in C-PCM": 0.3}}], "another_path": {"mechanism": "associative: the centre takes a new group, and the bond breaks afterwards", "points": ["the reactants' complex", {"point": "saddle 3", "what": "Between the two ends of its descents, Si2–F6 forms and H16 moves from F6 to O8.", "unstable_mode_per_cm": "184i", "that_mode_mostly_changes": ["Si2–F6", "F6–H16", "O8–H16"], "free_energy_at_25_C_kJ_per_mol": {"ωB97M-V": 59.3, "PBE0-D3(BJ)": 63.0, "r²SCAN-D4": 55.3, "LC-ωPBE-D3(BJ)": 65.6, "CCSD(T)": 66.6, "ωB97M-V in C-PCM": 65.8}, "energy_without_thermal_terms_by_ωB97M-V_kJ_per_mol": -12.5, "centre": "Si2", "centre's_charge": 1.23, "centre's_neighbours": [{"atoms": "Si2–H5", "group": "H, which leaves", "length_ang": 1.51, "bond_order": 0.82, "charge": -0.26}, {"atoms": "Si2–O1", "group": "OH", "length_ang": 1.702, "bond_order": 0.67, "charge": -0.85, "hydrogen_bonds_accepted": 1, "angle_from_the_leaving_atom": 97}, {"atoms": "Si2–O3", "group": "OH", "length_ang": 1.686, "bond_order": 0.7, "charge": -0.87, "hydrogen_bonds_accepted": 1, "angle_from_the_leaving_atom": 99}, {"atoms": "Si2–Si4", "group": "SiH₃", "length_ang": 2.345, "bond_order": 0.93, "charge": 0.34, "angle_from_the_leaving_atom": 104}, {"atoms": "Si2–F6", "group": "F", "length_ang": 2.091, "bond_order": 0.21, "charge": -0.59, "hydrogen_bonds_accepted": 1, "angle_from_the_leaving_atom": 177}], "other_changing_bonds": [{"atoms": "F6–H16", "length_ang": 1.256, "bond_order": 0.3}, {"atoms": "O8–H16", "length_ang": 1.111, "bond_order": 0.52}]}, {"point": "intermediate 2", "what": "an adduct", "molecules": "Si₂H₆O₂F⁻ + 2 H₃O⁺ + 2 H₂O", "free_energy_at_25_C_kJ_per_mol": {"ωB97M-V": 49.4, "PBE0-D3(BJ)": 48.8, "r²SCAN-D4": 40.9, "LC-ωPBE-D3(BJ)": 54.1, "CCSD(T)": 53.4, "ωB97M-V in C-PCM": 53.5}, "energy_without_thermal_terms_by_ωB97M-V_kJ_per_mol": -18.4, "centre": "Si2", "centre's_charge": 1.29, "centre's_neighbours": [{"atoms": "Si2–H5", "group": "H, which leaves", "length_ang": 1.529, "bond_order": 0.78, "charge": -0.29}, {"atoms": "Si2–O1", "group": "OH", "length_ang": 1.72, "bond_order": 0.63, "charge": -0.82, "hydrogen_bonds_accepted": 1, "angle_from_the_leaving_atom": 91}, {"atoms": "Si2–O3", "group": "OH", "length_ang": 1.729, "bond_order": 0.62, "charge": -0.81, "hydrogen_bonds_accepted": 1, "angle_from_the_leaving_atom": 91}, {"atoms": "Si2–Si4", "group": "SiH₃", "length_ang": 2.363, "bond_order": 0.9, "charge": 0.29, "angle_from_the_leaving_atom": 98}, {"atoms": "Si2–F6", "group": "F", "length_ang": 1.77, "bond_order": 0.4, "charge": -0.63, "hydrogen_bonds_accepted": 1, "angle_from_the_leaving_atom": 175}]}, {"point": "saddle 4", "what": "Between the two ends of its descents, Si2–H5 breaks and H19 moves from O9 to H5.", "unstable_mode_per_cm": "832i", "that_mode_mostly_changes": ["O9–H19", "H5–H19"], "free_energy_at_25_C_kJ_per_mol": {"ωB97M-V": 68.3, "PBE0-D3(BJ)": 63.1, "r²SCAN-D4": 49.6, "LC-ωPBE-D3(BJ)": 76.1, "CCSD(T)": 75.0, "ωB97M-V in C-PCM": 78.3}, "energy_without_thermal_terms_by_ωB97M-V_kJ_per_mol": -1.6, "centre": "Si2", "centre's_charge": 1.44, "centre's_neighbours": [{"atoms": "Si2–H5", "group": "H, which leaves", "length_ang": 1.703, "bond_order": 0.37, "charge": -0.28}, {"atoms": "Si2–O1", "group": "OH", "length_ang": 1.681, "bond_order": 0.7, "charge": -0.88, "hydrogen_bonds_accepted": 1, "angle_from_the_leaving_atom": 87}, {"atoms": "Si2–O3", "group": "OH", "length_ang": 1.696, "bond_order": 0.66, "charge": -0.85, "hydrogen_bonds_accepted": 1, "angle_from_the_leaving_atom": 85}, {"atoms": "Si2–Si4", "group": "SiH₃", "length_ang": 2.34, "bond_order": 0.9, "charge": 0.33, "angle_from_the_leaving_atom": 81}, {"atoms": "Si2–F6", "group": "F", "length_ang": 1.693, "bond_order": 0.51, "charge": -0.64, "hydrogen_bonds_accepted": 0, "angle_from_the_leaving_atom": 178}], "other_changing_bonds": [{"atoms": "H5–H19", "length_ang": 0.999, "bond_order": 0.38}, {"atoms": "O9–H19", "length_ang": 1.235, "bond_order": 0.42}]}, "the products' complex"], "barrier_at_25_C_kJ_per_mol": {"ωB97M-V": 68.3, "PBE0-D3(BJ)": 63.1, "r²SCAN-D4": 55.3, "LC-ωPBE-D3(BJ)": 76.1, "CCSD(T)": 75.0, "ωB97M-V in C-PCM": 78.3}}, "net_reaction": {"about": "That bond's reaction with the neutral reagent, between separate molecules in the continuum with no explicit water, each at 1 mol/L but for water, which is pure. Against eight measured equilibria, ωB97M-V's net reactions are 28 kJ/mol (109%) too favourable for the four in which HF replaces a borate's OH, and 6 (47%) off on average for the rest. Against the NBS tables (Wagman et al., J. Phys. Chem. Ref. Data 11, Suppl. 2, 1982), ωB97M-V in SMD hydrates a lone HF 14 kJ/mol (43%) too weakly, and a water 4 kJ/mol (16%) too strongly, which by itself makes the side with HF too high.", "smiles": "F + O[SiH](O)[SiH3] >> O[Si](O)(F)[SiH3] + [H][H]", "free_energy_at_25_C_kJ_per_mol": {"ωB97M-V": -126.9, "PBE0-D3(BJ)": -117.9, "r²SCAN-D4": -134.8, "LC-ωPBE-D3(BJ)": -121.4, "CCSD(T)": -125.4, "ωB97M-V in C-PCM": -131.7}, "energy_without_thermal_terms_by_ωB97M-V_kJ_per_mol": -123.4}, "starts_in_the_search": 9138, "series": ["Si–H, with OH or SiH₃ on the centre, in which what changes is the number of SiH₃ groups on the centre", "Si(SiH₃)–H, with H or OH on the centre, in which what changes is the number of OH groups on the centre", "Si(SiH₃)(OH)₂–H with each etchant"], "structures_ang": {"the separate cluster": ["O -0.580 -1.739 -0.447", "Si -0.658 -0.163 0.062", "O -0.784 -0.036 1.710", "Si 1.394 0.815 -0.506", "H -1.400 -2.255 -0.507", "H -1.851 0.473 -0.554", "H -1.647 -0.178 2.130", "H 1.439 2.221 -0.027", "H 2.509 0.057 0.121", "H 1.578 0.806 -1.981"], "the reactants' complex": ["O -0.953 0.580 1.547", "Si -0.142 1.812 0.745", "O 0.063 1.265 -0.794", "Si 1.914 2.236 1.806", "H -1.035 2.990 0.657", "F -2.752 -1.393 -1.548", "O 0.865 -2.789 -0.039", "O -1.438 -1.777 0.582", "O 1.926 -0.508 -1.261", "O -1.882 0.597 -2.469", "H -1.146 0.656 2.495", "H -1.973 -1.650 -0.271", "H 2.772 1.024 1.732", "H 1.689 2.580 3.235", "H 2.612 3.367 1.142", "H -2.374 -0.460 -1.984", "H -1.157 0.911 -1.852", "H 0.801 -3.552 -0.639", "H 1.347 -3.115 0.739", "H 0.798 0.597 -0.978", "H -0.542 -2.200 0.339", "H -1.253 -0.858 0.971", "H 1.642 -1.340 -0.819", "H -2.551 1.301 -2.490", "H 2.770 -0.272 -0.845"], "saddle 1": ["O 0.130 -1.203 -0.724", "Si 0.948 -0.554 0.595", "O 2.195 0.256 -0.289", "Si 2.063 -2.080 1.976", "H 0.338 0.665 1.154", "F -0.769 -1.453 1.715", "O 1.483 1.945 -2.005", "O -0.765 0.801 -2.331", "O -2.544 1.593 -0.346", "O -2.801 -0.304 1.367", "H -0.593 -1.804 -0.484", "H 2.904 -0.288 -0.670", "H 1.522 -3.450 1.777", "H 1.887 -1.698 3.402", "H 3.524 -2.114 1.688", "H -1.828 -0.843 1.553", "H 1.387 2.830 -1.606", "H 1.841 1.282 -1.267", "H 0.540 1.591 -2.244", "H -0.508 -0.053 -1.896", "H -1.072 0.583 -3.226", "H -1.939 1.361 -1.090", "H -2.158 2.385 0.060", "H -2.671 0.460 0.692", "H -3.112 0.092 2.200"], "intermediate 1": ["O -0.887 0.034 -0.647", "Si -1.629 -0.467 1.187", "O -0.012 -0.580 1.688", "Si -2.645 1.650 1.166", "H -2.155 -1.622 0.433", "F -2.256 -0.971 2.686", "O 0.887 2.137 -0.849", "O 2.124 0.361 0.639", "O 0.301 -2.044 -1.901", "O 2.831 -1.388 -1.051", "H -0.465 -0.720 -1.141", "H 0.100 -0.821 2.622", "H -1.716 2.691 0.649", "H -3.838 1.629 0.275", "H -3.096 2.063 2.523", "H 3.280 -2.154 -0.658", "H -0.290 0.815 -0.756", "H 1.252 2.373 -1.718", "H 0.589 2.971 -0.449", "H 1.286 -0.025 1.086", "H 1.784 1.128 0.085", "H -0.038 -2.894 -1.574", "H 0.171 -2.074 -2.864", "H 2.457 -0.363 -0.032", "H 1.970 -1.728 -1.398"], "saddle 2": ["O 1.319 -1.802 -0.512", "Si -0.319 -1.706 -0.714", "O -0.889 -0.445 -1.711", "Si -1.808 -2.799 0.721", "H -0.468 -0.504 0.527", "F -0.340 -2.826 -1.978", "O -1.714 1.829 -1.180", "O 0.320 3.195 -0.341", "O 0.723 1.156 1.410", "O 2.982 -0.196 1.122", "H 1.789 -1.222 0.119", "H -1.082 -0.689 -2.631", "H -1.176 -2.906 2.066", "H -3.023 -1.949 0.871", "H -2.249 -4.161 0.308", "H -2.359 1.776 -0.450", "H -1.359 0.846 -1.383", "H -0.935 2.405 -0.862", "H 0.057 0.271 0.906", "H 0.115 4.067 0.036", "H 0.995 3.353 -1.022", "H 0.672 1.933 0.793", "H 1.650 0.784 1.352", "H 3.730 0.177 0.628", "H 3.369 -0.586 1.923"], "the products' complex": ["O -0.439 0.250 -1.184", "Si -1.474 -0.786 -0.469", "O -1.026 -0.923 1.111", "Si -3.740 -0.278 -0.752", "H 1.842 -2.433 0.277", "F -1.157 -2.195 -1.202", "O 1.408 -0.311 2.281", "O 0.181 2.654 -0.091", "O 2.353 1.282 0.545", "O 2.293 -0.116 -1.600", "H -0.300 1.160 -0.814", "H -1.604 -1.380 1.744", "H -4.068 -0.298 -2.199", "H -3.998 1.076 -0.200", "H -4.574 -1.275 -0.035", "H 2.584 -1.030 -1.453", "H 1.931 -1.126 2.341", "H 0.544 -0.583 1.891", "H 2.011 0.633 1.281", "H 0.274 3.413 -0.691", "H -0.377 2.966 0.641", "H 2.006 -3.166 0.151", "H 1.589 1.911 0.362", "H 1.311 -0.156 -1.624", "H 2.432 0.712 -0.311"], "saddle 3": ["O 0.266 1.592 -0.022", "Si 0.311 1.064 -1.640", "O 1.568 -0.006 -1.985", "Si -1.726 0.827 -2.775", "H 0.911 2.315 -2.236", "F -0.451 -0.668 -0.749", "O 1.392 0.138 1.803", "O -2.030 -0.696 1.013", "O 2.574 -1.382 0.165", "O -0.549 -1.051 3.161", "H 0.576 2.505 0.089", "H 2.310 0.415 -2.446", "H -2.869 0.846 -1.821", "H -1.779 -0.460 -3.522", "H -1.951 1.924 -3.761", "H -1.287 -0.658 0.188", "H 0.897 0.735 1.139", "H 0.702 -0.339 2.356", "H 2.217 -0.992 -0.673", "H -1.534 -0.826 1.881", "H -2.486 0.163 1.064", "H 2.268 -2.303 0.177", "H 1.893 -0.559 1.210", "H -0.814 -0.600 3.981", "H -0.409 -1.982 3.403"], "intermediate 2": ["O -1.136 0.798 1.414", "Si 0.502 0.310 1.596", "O 1.705 1.041 0.592", "Si 1.041 -1.608 2.867", "H 0.736 1.362 2.681", "F 0.194 -0.790 0.244", "O -2.959 0.102 -0.125", "O -2.288 0.566 -2.504", "O 2.266 0.828 -1.798", "O 0.201 -0.571 -2.386", "H -1.411 1.520 1.999", "H 2.114 1.828 0.983", "H 1.433 -1.285 4.270", "H -0.106 -2.560 2.948", "H 2.177 -2.370 2.268", "H 0.109 -0.814 -1.433", "H -2.167 0.368 0.526", "H -2.682 0.303 -1.119", "H -3.115 -0.856 -0.043", "H -1.370 0.210 -2.593", "H -2.222 1.520 -2.675", "H 3.102 0.342 -1.911", "H 2.050 0.906 -0.741", "H 0.315 -1.403 -2.873", "H 1.512 0.253 -2.186"], "saddle 4": ["O -0.568 -2.074 -0.144", "Si -0.880 -0.916 -1.322", "O 0.457 0.055 -1.707", "Si -3.058 -0.222 -1.820", "H -1.111 0.179 -0.037", "F -0.662 -1.960 -2.636", "O 1.479 2.614 1.313", "O 1.364 -1.359 1.654", "O -0.349 0.709 1.994", "O 2.286 0.453 0.059", "H 2.072 -0.285 0.731", "H 0.871 -0.157 -2.561", "H -3.680 -0.840 -3.023", "H -3.920 -0.518 -0.642", "H -3.046 1.256 -2.004", "H 1.184 3.344 0.744", "H 2.061 3.016 1.980", "H -0.465 -2.976 -0.489", "H -0.764 0.413 0.870", "H 0.710 -1.807 1.061", "H 1.853 -2.048 2.129", "H 0.234 1.499 1.842", "H 0.277 -0.037 2.176", "H 1.587 0.335 -0.683", "H 2.069 1.327 0.517"]}, "run_times": ["search by a learned potential (OrbMol-v2) plus a model of solvation (25 atoms): 538 s on 32 vCPUs (Intel Xeon).", "convergence of saddles, with the descents to their ends, by B3LYP-D4 in C-PCM water, in PySCF, 4 runs (25 atoms): 417 to 640 s each on 8 vCPUs (AMD EPYC).", "relaxation of the lowest candidates by B3LYP-D4 in C-PCM water, in PySCF, 5 runs (25 atoms): 180 to 755 s each on 8 vCPUs (AMD EPYC).", "vibrations by B3LYP-D4 in C-PCM water, in PySCF, 8 runs (25 atoms): 404 to 590 s each on 16 vCPUs (AMD EPYC, Intel Xeon).", "search by a learned potential (OrbMol-v2) plus a model of solvation, 4 runs (2 to 10 atoms): 11 to 263 s each on 4 vCPUs (AMD EPYC).", "relaxation of the lowest candidates by B3LYP-D4 in C-PCM water, in PySCF, 5 runs (2 to 15 atoms): 12 to 165 s each on 4 vCPUs (AMD EPYC, Intel Xeon).", "vibrations by B3LYP-D4 in C-PCM water, in PySCF, 5 runs (2 to 15 atoms): 4 to 311 s each on 4 vCPUs (AMD EPYC).", "search by a learned potential (OrbMol-v2) plus a model of solvation (15 atoms): 392 s on 16 vCPUs (AMD EPYC).", "def2-TZVPD single points in PySCF, in four functionals in SMD water, and in ωB97M-V also in C-PCM and a vacuum, 13 runs (2 to 25 atoms): 5 to 873 s each on 4 vCPUs (AMD EPYC, Intel Xeon)."]}